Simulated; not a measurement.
{"formula": "CaScTiPt2", "space_group": "I-4m2", "property": "electric field gradients and quadrupole couplings", "method": {"name": "r²SCAN", "program": "dft", "known_error": "These runs use's own PAW data, which differ from the ground state's."}, "notes": ["The gradients are for atoms at rest. Vzz is the tensor's principal value of largest size. A coupling is the size of eQVzz/h, for the isotope's tabulated quadrupole moment Q (Stone, IAEA, INDC(NDS)-0833, 2021).", "Spin–orbit coupling is left out, which can move the gradients at and beside Pt. In our tests it moved some heavy elements' by next to nothing, and Bi's in Bi₂Se₃ by over half.", "We haven't compared a gradient at Pt with measurement, so the known error doesn't cover it."], "caution": "Some of these results are doubtful; see the notes after them.", "values": {"sites": {"Ca": {"Vzz_1e21_V_per_m2": 1.83, "asymmetry": 0.0, "isotope": "43Ca", "quadrupole_coupling_size_MHz": 1.81, "highest_NQR_line_MHz": 0.388}, "Sc": {"Vzz_1e21_V_per_m2": 3.69, "asymmetry": 0.0, "isotope": "45Sc", "quadrupole_coupling_size_MHz": 19.6, "highest_NQR_line_MHz": 4.2}, "Ti": {"Vzz_1e21_V_per_m2": 1.97, "asymmetry": 0.0, "isotope": "49Ti", "quadrupole_coupling_size_MHz": 11.8, "highest_NQR_line_MHz": 2.52}, "Pt": {"Vzz_1e21_V_per_m2": -24.1, "asymmetry": 0.45, "Vzz_axis": "along c (towards a neighbouring Pt)"}}}, "structure": {"cell": {"a": 4.407, "c": 10.919}, "sites": [["Ca", "2a", 0, 0, 0], ["Sc", "2c", 0, 0.5, 0.25], ["Ti", "2d", 0, 0.5, 0.75], ["Pt", "4e", 0, 0, 0.3799]], "relaxed_in": "r²SCAN", "starting_structure": "a calculated one from the Alexandria database"}, "ground_state": {"method": "r²SCAN", "program": "dft", "energy_above_hull_meV_per_atom": 57, "magnetic_order": "none"}, "notes_on_the_results": {"notes": ["By Löwdin's projections in the DFT code, Pt's d orbitals hold 8.96 electrons, and dxy + dx²−y² − (dxz + dyz)/2 − dz² is +0.04, with z along the axis of Vzz. These counts move charge from anions to cations, so they compare only between sites with like neighbours, and to about 0.03 electron. A positive imbalance makes Vzz more positive, but uneven p orbitals, which aren't counted, often outweigh it.", "The gradient at Pt is what is left of large parts that cancel.", "At Ca, Sc and Ti, a coarser mesh of k-points may change the gradient by up to a quarter, or by 0.04 × 10²¹ V/m² where it is small."]}, "run_times": {"this_property": ["r²SCAN single point with electric field gradients (5 atoms, 4,000 k-points): 1.8 min on 4 vCPUs (Intel Xeon).", "r²SCAN single point with electric field gradients on a coarser k-mesh as a check (5 atoms, 1,600 k-points): 24 s on 4 vCPUs (Intel Xeon).", "r²SCAN single point (5 atoms, 864 k-points): 23 s on 4 vCPUs (AMD EPYC).", "Together these used 10 vCPU-minutes."]}}